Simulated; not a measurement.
{"formula": "Mn5Sb4", "space_group": "I4/m", "property": "electric field gradients and quadrupole couplings", "method": {"name": "r²SCAN", "program": "dft", "known_error": "In our tests on 74 crystals, none a known magnet or with a U, 83 quadrupole couplings lay typically 10% from the measured ones, but small ones can be far off, and in four salts with nearly degenerate d orbitals Fe's Mössbauer splittings were mostly 1.6 to 3 times too large."}, "notes": ["The gradients are for atoms at rest. Vzz is the tensor's principal value of largest size. A coupling is the size of eQVzz/h, for the isotope's tabulated quadrupole moment Q (Stone, IAEA, INDC(NDS)-0833, 2021). A site's number counts its element's sites in the structure's order.", "Spin–orbit coupling is left out, which can move the gradients at and beside Sb. In our tests it moved some heavy elements' by next to nothing, and Bi's in Bi₂Se₃ by over half.", "The gradients are those of the magnetic state, whose order, uneven filling of the orbitals or slight distortion can give a site a gradient or an asymmetry that the structure's symmetry forbids. Where it makes a site's atoms differ, the largest is given. An NQR line leaves out the hyperfine field of that order, which would split it.", "The remaining notes are on the crystal's structure and ground state.", "r²SCAN can give a metal moments that are too large, or that the real one lacks, and can choose the wrong order.", "r²SCAN's large moments on Mn made several metals' volumes over 5% too large in our tests."], "caution": "Some of these results are doubtful; see the notes after them.", "structure": {"cell": {"a": 10.09, "c": 3.976}, "sites": [["Mn", "2a", 0, 0, 0], ["Mn", "8h", 0.3133, 0.4049, 0], ["Sb", "8h", 0.0798, 0.2654, 0]], "relaxed_in": "r²SCAN", "starting_structure": "a calculated one from the Alexandria database"}, "values": {"sites": {"Mn1": {"Vzz_1e21_V_per_m2": 2.54, "asymmetry": 0.0, "isotope": "55Mn", "quadrupole_coupling_size_MHz": 20.3, "highest_NQR_line_MHz": 6.08}, "Mn2": {"Vzz_1e21_V_per_m2": 0.36, "asymmetry": 0.86, "isotope": "55Mn", "quadrupole_coupling_size_MHz": 2.88, "highest_NQR_line_MHz": 0.779}, "Sb": {"Vzz_1e21_V_per_m2": -6.85, "asymmetry": 0.01, "Vzz_axis": "at right angles to c", "isotope": "121Sb", "quadrupole_coupling_size_MHz": 90.0, "highest_NQR_line_MHz": 27.0}}}, "ground_state": {"method": "r²SCAN", "program": "dft", "energy_above_hull_meV_per_atom": 68, "magnetic_order": "ferrimagnetic"}, "notes_on_the_results": {"notes": ["Among the atoms of Sb, Vzz lies along 2 different directions.", "By Löwdin's projections, Sb's p orbital along the axis of Vzz holds 1.36 electrons, and the two across it 1.28 each on average. These counts move charge from anions to cations, so they compare only between sites with like neighbours, and to about 0.03 electron. In our tests an imbalance of under 0.2 electron followed the gradient poorly.", "At Mn1 and Mn2, a coarser mesh of k-points may change the gradient by up to a quarter, or by 0.04 × 10²¹ V/m² where it is small.", "Where the asymmetry is near 1, Vzz's sign and axis say little."]}, "run_times": {"this_property": ["r²SCAN single point with electric field gradients, 2 runs (9 atoms, spin-polarised): 48 s (1,029 k-points) and 98 s (2,187 k-points) on 16 vCPUs (AMD EPYC).", "r²SCAN single point (9 atoms, 648 k-points, spin-polarised): 29 s on 16 vCPUs (AMD EPYC).", "Together these used 47 vCPU-minutes."]}}